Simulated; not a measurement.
{"material": "amorphous Ge₃₃Se₆₁Te₆", "family": "infrared chalcogenide glasses", "design": {"base": "Se", "second": "Te", "second_percent": 6, "third": "Ge", "third_percent": 33, "fourth": null, "fourth_percent": 0}, "nominal_atomic_percent": {"Ge": 33.0, "Se": 61.0, "Te": 6.0}, "method": "One cell of this glass, which learned potentials quenched from the melt and DFT then relaxed. One cell's values scatter about the glass's. The melts were cooled under a load, which was chosen to bring six trial glasses near their measured densities. So fast a quench leaves more disorder than a real glass has, and the composition may really crystallise or unmix. VASP then calculated the cells in r²SCAN+rVV10 at one k-point, without spin. A cell counts as relaxed if no force is over 0.15 eV/Å. A learned potential proposes how the ions follow a strain or a field, and directions in which it slides are pinned. That can leave one cell's modulus a fifth too high. The moduli are Voigt's averages, an upper bound. Neighbours are counted within 0.4 Å of the sum of their covalent radii but not across four-membered rings, and their means are over the atoms. The mean bond length averages each kind of bond's median. The formation energy is from the elements' crystals and molecules, whose runs had their own cutoff and k-meshes, with no correction. The electrons' responses are plain r²SCAN's. The spectrum is of independent electrons on a finer mesh, with the empty bands raised by HSE06's shift. Tauc's line is fitted where α is 100,000 to 400,000 per cm. The index is at 1550 nm, from that spectrum alone. The index leaves out the defects' absorption, below the Tauc gap or under 0.25 eV in r²SCAN. A nearly gapless cell's index can be a fifth from the others'.", "check_against_measurements": {"summary": "Against measurements on chalcogenide films and glasses, this method's mean error, and its root-mean-square error in a change, were: density 3% low and 4% (32 cases, and 1 with no value); Young's modulus 14% low and 20% (32 cases); index 7% high and 11% (18 cases); dielectric constant κ 4% high and 24% (8 cases, and 2 with no value); Tauc gap 22% low and 29% (27 cases). Over amorphous materials of all sorts, they were 1% high and 2% for 50 bond lengths, and 1% high and 13% for 53 coordination numbers. Between like materials the Tauc gap did no better than predicting no change. There were too few cases to judge dielectric constant κ. No formation energy or thermal conductivity was compared.", "properties": {"density": {"bar": "met", "least_change_taken_as_resolved": "10%"}, "Young's modulus": {"bar": "missed, with an error in a change of 20%, against a bar of 13% and 44% for predicting no change", "least_change_taken_as_resolved": "22%"}, "refractive index": {"bar": "missed, with an error in a change of 11%, against a bar of 3.5% and 22% for predicting no change", "least_change_taken_as_resolved": "13%"}, "mean bond length": {"bar": "missed, with an error in a change of 2.7% among films, against a bar of 2% and 22% for predicting no change", "least_change_taken_as_resolved": "4%"}, "mean coordination number": {"bar": "missed, with an error in a change of 13% (15% among films), against a bar of 10% and 69% for predicting no change", "least_change_taken_as_resolved": "17%"}}, "failed": {"Tauc gap, between like materials": "an error in a change of 29%, against a bar of 9% and 24% for predicting no change"}}, "atoms_in_the_cell": {"Ge": 33, "Se": 61, "Te": 6}, "density_g_per_cm3": 4.232, "youngs_modulus_gpa": 13.557, "mean_coordination": 2.66, "mean_bond_length_angstrom": 2.408, "formation_energy_ev_per_atom": -0.173, "bulk_modulus_gpa": 11.634, "shear_modulus_gpa": 5.191, "failures": [], "structure_from_the_learned_potential": {"cubic_cell_side_angstrom": 14.535, "positions_angstrom": {"Ge": [[12.708, 9.462, 2.08], [10.152, 4.45, 8.168], [3.399, 6.818, 4.591], [3.128, 9.326, 11.911], [4.434, 2.881, 11.223], [10.336, 9.062, 5.144], [5.155, 11.912, 4.173], [11.317, 13.649, 8.472], [6.659, 8.713, 5.192], [13.894, 6.427, 11.299], [5.552, 11.384, 12.923], [2.336, 12.444, 6.31], [9.181, 11.685, 12.099], [7.432, 14.349, 3.239], [11.111, 6.653, 3.232], [6.567, 7.465, 12.12], [2.454, 1.957, 13.435], [0.444, 8.55, 9.524], [5.308, 4.815, 2.494], [13.811, 12.546, 1.724], [6.155, 14.257, 10.819], [1.601, 10.054, 3.724], [2.927, 6.038, 10.675], [12.472, 2.401, 7.338], [5.781, 2.506, 5.076], [0.633, 0.518, 0.76], [2.74, 4.338, 4.664], [3.732, 12.009, 9.559], [8.948, 4.864, 1.042], [12.311, 11.356, 11.986], [7.926, 5.953, 9.723], [11.694, 6.996, 14.303], [0.319, 12.384, 9.197]], "Se": [[12.819, 6.109, 1.679], [4.83, 7.616, 6.301], [0.487, 11.553, 5.124], [11.472, 2.818, 9.502], [8.594, 8.11, 6.463], [4.287, 4.501, 9.499], [2.672, 7.815, 9.068], [12.152, 9.286, 14.204], [4.053, 3.685, 13.427], [4.455, 7.081, 2.401], [5.637, 1.34, 3.013], [11.679, 11.768, 2.214], [9.327, 6.953, 14.524], [0.002, 14.439, 2.955], [3.904, 10.134, 3.242], [6.672, 2.019, 10.974], [0.208, 3.083, 7.347], [5.381, 13.742, 12.966], [10.801, 12.934, 13.168], [7.433, 5.118, 11.839], [12.035, 5.559, 12.454], [6.437, 12.431, 2.252], [1.838, 12.172, 11.009], [10.414, 11.571, 7.871], [9.436, 0.247, 2.085], [10.045, 3.18, 14.275], [10.421, 10.135, 10.881], [7.681, 10.659, 13.628], [0.311, 2.611, 14.243], [4.766, 14.025, 8.911], [1.182, 13.989, 7.666], [14.007, 10.335, 8.327], [3.323, 10.724, 7.612], [1.043, 4.791, 11.445], [4.009, 7.038, 12.555], [10.238, 6.493, 9.313], [12.062, 7.4, 5.275], [0.645, 10.505, 1.543], [1.21, 7.805, 4.43], [3.906, 10.336, 14.134], [6.63, 4.509, 0.567], [14.008, 13.384, 14.059], [6.44, 4.724, 4.55], [6.676, 11.008, 5.765], [3.821, 13.714, 4.962], [7.977, 13.836, 5.481], [8.075, 12.912, 10.19], [7.802, 4.286, 7.975], [3.673, 2.751, 6.168], [0.116, 8.618, 11.893], [3.223, 3.651, 2.422], [2.95, 0.266, 0.477], [6.588, 7.833, 9.608], [2.639, 1.317, 11.154], [12.048, 0.212, 6.504], [11.205, 3.976, 6.106], [9.843, 8.731, 2.79], [13.022, 13.547, 10.192], [13.478, 6.806, 8.982], [5.361, 10.602, 10.621], [9.597, 4.856, 3.34]], "Te": [[0.15, 4.216, 5.013], [8.484, 1.211, 14.452], [11.04, 11.576, 5.3], [7.049, 8.041, 2.671], [7.488, 1.484, 6.747], [9.677, 0.606, 9.884]]}}, "structure_relaxed_by_dft": {"cubic_cell_side_angstrom": 14.629, "positions_angstrom": {"Ge": [[12.774, 9.489, 2.066], [10.319, 4.411, 8.309], [3.526, 6.853, 4.498], [3.08, 9.432, 12.005], [4.509, 2.924, 11.257], [10.36, 9.189, 5.243], [5.205, 12.026, 4.253], [11.295, 13.836, 8.345], [6.726, 8.789, 5.209], [13.926, 6.476, 11.449], [5.557, 11.461, 12.886], [2.263, 12.496, 6.293], [9.133, 11.795, 11.962], [7.558, 14.491, 3.746], [11.174, 6.716, 3.385], [6.655, 7.406, 12.314], [2.562, 2.011, 13.524], [0.405, 8.587, 9.633], [5.44, 4.804, 2.53], [13.959, 12.514, 1.587], [6.209, 14.32, 10.782], [1.729, 10.142, 3.58], [2.888, 6.105, 10.777], [13.161, 2.253, 7.312], [5.759, 2.601, 5.271], [0.712, 0.444, 0.691], [2.737, 4.452, 4.6], [3.644, 12.129, 9.576], [9.087, 4.84, 1.306], [12.323, 11.565, 11.917], [8.085, 6.011, 9.84], [11.731, 7.006, 14.475], [0.192, 12.474, 9.203]], "Se": [[12.84, 6.132, 1.778], [4.819, 7.779, 6.244], [0.503, 11.493, 5.043], [11.023, 2.942, 10.053], [8.619, 8.123, 6.496], [4.305, 4.615, 9.594], [2.643, 7.879, 9.135], [12.109, 9.302, 14.296], [4.168, 3.744, 13.474], [4.64, 7.121, 2.327], [5.772, 1.349, 3.254], [11.824, 11.823, 2.145], [9.366, 6.885, 0.108], [0.133, 14.327, 2.87], [4.011, 10.364, 3.038], [6.717, 2.021, 10.97], [14.298, 2.241, 5.063], [5.393, 13.811, 12.922], [10.723, 13.079, 13.069], [7.547, 5.093, 11.926], [12.124, 5.529, 12.648], [6.687, 12.64, 2.499], [1.732, 12.323, 11.007], [10.428, 11.666, 7.906], [9.716, 0.384, 2.935], [10.368, 3.123, 0.221], [10.489, 10.22, 10.886], [7.683, 10.674, 13.5], [0.39, 2.585, 14.339], [4.712, 14.126, 8.924], [1.024, 14.027, 7.587], [14.0, 10.357, 8.446], [3.205, 10.8, 7.66], [1.021, 4.869, 11.612], [3.985, 7.148, 12.628], [10.36, 6.546, 9.396], [12.134, 7.554, 5.383], [0.656, 10.441, 1.431], [1.375, 7.85, 4.14], [3.939, 10.454, 14.176], [6.836, 4.298, 0.707], [14.168, 13.432, 14.039], [6.413, 4.824, 4.665], [6.639, 11.056, 5.889], [3.789, 13.788, 5.009], [7.662, 13.941, 6.032], [7.942, 12.817, 10.076], [7.926, 4.528, 7.933], [3.554, 2.854, 6.152], [0.012, 8.694, 12.0], [3.346, 3.704, 2.386], [3.052, 0.29, 0.455], [6.817, 7.964, 9.88], [2.698, 1.376, 11.237], [11.999, 0.167, 6.37], [11.53, 3.957, 6.389], [9.938, 8.806, 2.876], [12.989, 13.655, 10.152], [13.608, 6.777, 9.095], [5.161, 10.593, 10.636], [9.654, 4.946, 3.633]], "Te": [[0.2, 4.711, 5.01], [8.996, 1.061, 0.579], [10.984, 11.704, 5.351], [7.141, 8.12, 2.686], [7.511, 1.715, 7.001], [9.7, 0.744, 9.798]]}}, "run_times": ["melt and quench on a learned NEP in LAMMPS, and an anneal on PET-MAD-S 1.6, 6 runs (100 atoms): 751 to 800 s each on 4 vCPUs (Intel Xeon).", "r²SCAN+rVV10 relaxation in VASP, 6 runs (100 atoms): 606 to 2,654 s each on 16 vCPUs (AMD EPYC).", "r²SCAN response to a field in VASP, 4 runs (100 atoms): 1,978 to 3,000 s each on 16 vCPUs (AMD EPYC).", "r²SCAN+rVV10 force constants in VASP, 4 runs (100 atoms): 586 to 757 s each on 16 vCPUs (AMD EPYC, Intel Xeon).", "r²SCAN+rVV10 elastic constants in VASP, 5 runs (100 atoms): 675 to 1,678 s each on 16 vCPUs (AMD EPYC, Intel Xeon).", "HSE06 levels in VASP, 4 runs (100 atoms): 151 to 263 s each on 16 vCPUs (AMD EPYC, Intel Xeon).", "r²SCAN optical spectrum in VASP, 4 runs (100 atoms): 416 to 832 s each on 16 vCPUs (AMD EPYC).", "r²SCAN+rVV10 elastic constants in VASP, with no result: 1,046 s on 16 vCPUs (Intel Xeon)."]}